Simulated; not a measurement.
{"formula": "Y3Cu2Au", "space_group": "P4/mmm", "property": "orbital make-up of the electronic states", "method": {"name": "r²SCAN, with Löwdin's projections of the states", "program": "our DFT code", "known_error": "In our tests on 61 crystals, our DFT code and VASP agreed within 0.05 eV on a centre and 1 point on a share nine times in ten, but another choice of orbitals often changes a share by 10 to 60% of itself, and typically moves a centre by 0.1 eV, or by 0.3 for an early metal's d and 0.7 for a metal's p."}, "notes": ["Our DFT code projects the states on free atoms' orbitals, made orthogonal by Löwdin's method, and our own script averages over energy, so counts and shares are approximate.", "A shell's centre is the mean energy of the middle 80% of its filled states, over all its element's atoms, and its marks are the means around their 10% and 90% points. Its count includes its share of the bonds, so a formally empty shell has one too.", "Energies are from the Fermi level, and states are counted down to −12 eV, or −17 for Y 4d. A shell may have gaps between its marks, so its centre is a mean and needn't be a level. Weight in a distant band can pull a mark far out, and the centre too.", "Densities of states are of both spins, and are converged to about 5%, except beside narrow peaks and in dips. Those at the Fermi level are averaged over about 0.1 eV, so beside a steep edge they take in its tail.", "The rest of the states lies in shells that aren't named, such as most elements' outer s, or in no orbital, as between the atoms. Most metals' empty p shells aren't projected on, so their neighbours' counts and shares take in part of that weight.", "The d shell of Y is wide enough to take in part of the neighbours' states, so its weight in the filled states and at the Fermi level can be too high.", "These states are calculated without spin–orbit coupling, which would split Au 5d."], "values": {"filled_shells": {"Y 4d": {"electrons_per_atom": 2.2, "centre_eV": -2.1, "lower_mark_eV": -4.9, "upper_mark_eV": -0.3}, "Cu 3d": {"electrons_per_atom": 9.7, "centre_eV": -3.09, "lower_mark_eV": -3.5, "upper_mark_eV": -2.6}, "Au 5d": {"electrons_per_atom": 9.6, "centre_eV": -5.17, "lower_mark_eV": -5.7, "upper_mark_eV": -4.2}}, "states_at_the_fermi_level_per_eV_per_atom": 0.53, "mean_states_per_eV_per_atom_in_ranges_from_the_fermi_level": {"−1.5 to 0 eV": 0.58, "−0.3 to 0 eV": 0.57, "0 to 0.3 eV": 0.56, "0 to 1.5 eV": 0.72}, "shares_at_the_fermi_level_percent": {"Y 4d": 65, "Cu 3d": 6, "Au 5d": 2, "the rest": 27}, "states_at_the_fermi_level_per_eV_per_atom_of_its_element": {"Y 4d": 0.69, "Cu 3d": 0.096, "Au 5d": 0.071}}, "structure": {"cell": {"a": 3.509, "c": 10.509}, "sites": [["Y", "1a", 0, 0, 0], ["Y", "2g", 0, 0, 0.3269], ["Cu", "2h", 0.5, 0.5, 0.1618], ["Au", "1d", 0.5, 0.5, 0.5]], "relaxed_in": "r²SCAN", "starting_structure": "a calculated one from the Alexandria database"}, "ground_state": {"method": "r²SCAN", "program": "our DFT code", "energy_above_hull_meV_per_atom": 29, "magnetic_order": "none"}, "notes_on_the_results": {"notes": ["Within 1.5 eV of the Fermi level the density of states, per eV and atom and averaged over about 0.1 eV, is highest (1.36) at +0.80 eV. It stays above half of that from +0.38 to +1.03 eV. Within 1.5 eV of the Fermi level it is lowest (0.11) at +1.25 eV."]}, "run_times": {"this_property": ["Our DFT code, r²SCAN single point with density of states (6 atoms, 400 k-points, 2,527-point k-mesh for the density of states): 31 s on 4 vCPUs (AMD EPYC)."]}}